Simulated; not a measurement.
{"formula": "C2H2O4Pb", "space_group": "P2_12_12_1", "property": "piezoelectric response", "method": {"name": "r²SCAN+rVV10, from the Berry phases and stresses of strained cells, the Born charges and the vibrations at Γ, at 0 K, with the response to a field in r²SCAN", "program": "dft", "known_error": "In our tests of r²SCAN on three crystals like wurtzite, d₃₃ was 2 to 20% from the measured one, and a soft crystal's coefficients, or those whose electrons' and atoms' parts largely cancel, can be much further off."}, "notes": ["The H nuclei's zero-point motion is left out, and can change the response greatly where a hydrogen bond is short or a group of atoms turns easily.", "The coefficients are the independent ones of one domain, in Voigt's notation, with x along a and y in the plane of a and b. e is for a held strain, and d for a free crystal. Both change sign in the inverted crystal.", "The values leave out spin–orbit coupling.", "The remaining notes are on the crystal's structure and ground state.", "The gap in r²SCAN+rVV10 is typically 20 to 30% too narrow, by our tests.", "With spin–orbit coupling a gap in r²SCAN+rVV10 is usually too narrow, so it needn't be nearer the real one than the gap without."], "structure": {"cell": {"a": 6.413, "b": 7.418, "c": 8.629}, "sites": [["Pb", "4a", 0.07, 0.2355, 0.3336], ["H", "4a", -0.0238, 0.0161, 0.7852], ["H", "4a", 0.2479, 0.8092, 0.4866], ["C", "4a", 0.0687, 0.1009, 0.7065], ["C", "4a", 0.2528, 0.6603, 0.4879], ["O", "4a", 0.019, 0.7325, 0.8578], ["O", "4a", 0.1494, 0.579, 0.3864], ["O", "4a", 0.1397, 0.4137, 0.0924], ["O", "4a", 0.243, 0.944, 0.1859]], "relaxed_in": "r²SCAN+rVV10", "starting_structure": "a measured one from the Crystallography Open Database"}, "values": {"largest_longitudinal_e_C_per_m2": 0.13, "largest_longitudinal_d_pC_per_N": 3.7, "largest_shear_d_pC_per_N": 18.4, "size_of_hydrostatic_d_pC_per_N": 0.0, "largest_longitudinal_g_mV_m_per_N": 27.6, "largest_thickness_coupling_k2_percent": 0.2, "largest_shear_thickness_coupling_k2_percent": 1.9, "largest_clamped_film_e31f_C_per_m2": 0.33, "largest_harvesting_figure_GPa": 0.88, "e_C_per_m2": {"e14": -0.1, "e25": 0.09, "e36": -0.33}, "d_pC_per_N": {"d14": -6.6, "d25": 5.9, "d36": -18.4}, "elastic_constants_GPa": {"C11": 64.8, "C12": 33.3, "C13": 28.5, "C22": 55.2, "C23": 35.9, "C33": 54.0, "C44": 14.5, "C55": 14.7, "C66": 17.8}}, "ground_state": {"method": "r²SCAN+rVV10", "program": "dft", "energy_above_hull_meV_per_atom": 133, "magnetic_order": "none"}, "notes_on_the_results": {"notes": ["The longitudinal e is largest in size along (x, y, z) = (0.58, 0.58, 0.58), at −0.13 C/m². Of that, +0.02 comes from the electrons with the atoms held, and −0.15 from the atoms' shifts.", "A plate's most nearly longitudinal thickness vibration has a coupling k² of up to 0.2%, with the plate's normal along (x, y, z) = (0.56, 0.56, 0.62). Along it, the static permittivity with the cell held is 14.8, and the stiffness against stretching is 62 GPa. A shear thickness vibration's k² is up to 1.9%, with the normal along (x, y, z) = (0.66, 0.00, 0.75). Its motion is along (x, y, z) = (0.00, 1.00, 0.00), with an e of 0.21 C/m² in size and a stiffness at zero field of 16.0 GPa. The static permittivity along that normal is 15.9.", "In a film that its substrate holds in the plane, the transverse coefficient e₃₁,f, which is the charge on its faces for a stretch in the plane, is up to 0.33 C/m² in size, with the film's normal along c. With that normal, e₃₁,f is −0.33 C/m² for a stretch along (x, y, z) = (0.71, 0.71, 0.00), against +0.33 for one across that. Of the −0.33, +0.10 comes from the electrons with the atoms held, and −0.43 from the atoms' shifts. The harvesting figure e₃₁,f²/ε is up to 0.88 GPa, with the normal along c, where the film's relative permittivity is 13.8.", "In size, the largest longitudinal d is 3.7 pC/N, along (x, y, z) = (0.58, 0.58, 0.58). The largest voltage coefficient g of a plate with electrodes on its faces, which is d over the free crystal's permittivity, both along its normal, is 27.6 mV m/N, along (x, y, z) = (0.53, 0.61, 0.58). The largest shear coefficient of any cut is 18.4 pC/N in size, with the field along c, and the shear in the plane normal to the field. The crystal isn't polar, so an equal pressure on all sides gives no polarisation."]}, "run_times": {"this_property": ["r²SCAN+rVV10 finite-difference Γ-point phonons with their ground state (36 atoms, 24 k-points): 6.4 min on 16 vCPUs (Intel Xeon).", "r²SCAN DFPT permittivity and Born charges with their ground state (36 atoms, 24 k-points, further k-points of its own for the field's response): 20 s on 16 vCPUs (Intel Xeon).", "r²SCAN+rVV10 single point with Berry-phase polarisation, 7 runs (36 atoms, 48 k-points): 12 to 22 s each on 16 vCPUs (Intel Xeon), summing to 1.8 min.", "Together these used 2.3 vCPU-hours."]}}